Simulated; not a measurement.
{"formula": "Hf2TiNi3PdAs4", "space_group": "Pm", "property": "orbital make-up of the electronic states", "method": {"name": "r²SCAN, with Löwdin's projections of the states", "program": "our DFT code", "known_error": "In our tests on 61 crystals, our DFT code and VASP agreed within 0.05 eV on a centre and 1 point on a share nine times in ten, but another choice of orbitals often changes a share by 10 to 60% of itself, and typically moves a centre by 0.1 eV, or by 0.3 for an early metal's d and 0.7 for a metal's p."}, "notes": ["Our DFT code projects the states on free atoms' orbitals, made orthogonal by Löwdin's method, and our own script averages over energy, so counts and shares are approximate.", "A shell's centre is the mean energy of the middle 80% of its filled states, over all its element's atoms, and its marks are the means around their 10% and 90% points. Its count includes its share of the bonds, so a formally empty shell has one too.", "Energies are from the Fermi level, and states are counted down to −12 eV, or −17 for Hf 5d, Ti 3d, As 4s and As 4p. A shell may have gaps between its marks, so its centre is a mean and needn't be a level. Weight in a distant band can pull a mark far out, and the centre too.", "Densities of states are of both spins, and are converged to about 5%, except beside narrow peaks and in dips. Those at the Fermi level are averaged over about 0.1 eV, so beside a steep edge they take in its tail.", "The rest of the states lies in shells that aren't named, such as most elements' outer s, or in no orbital, as between the atoms. Most metals' empty p shells aren't projected on, so their neighbours' counts and shares take in part of that weight.", "These states are calculated without spin–orbit coupling, which would split Hf 5d."], "values": {"filled_shells": {"Hf 5d": {"electrons_per_atom": 3.2, "centre_eV": -3.35, "lower_mark_eV": null, "upper_mark_eV": -0.8}, "Ti 3d": {"electrons_per_atom": 3.0, "centre_eV": -2.33, "lower_mark_eV": -6.3, "upper_mark_eV": -0.6}, "Ni 3d": {"electrons_per_atom": 8.9, "centre_eV": -2.24, "lower_mark_eV": -4.1, "upper_mark_eV": -1.0}, "Pd 4d": {"electrons_per_atom": 9.2, "centre_eV": -3.91, "lower_mark_eV": -5.8, "upper_mark_eV": -1.9}, "As 4s": {"electrons_per_atom": 1.5, "centre_eV": -12.34, "lower_mark_eV": -13.3, "upper_mark_eV": -8.3}, "As 4p": {"electrons_per_atom": 3.8, "centre_eV": -4.5, "lower_mark_eV": -6.7, "upper_mark_eV": -1.5}}, "states_at_the_fermi_level_per_eV_per_atom": 0.16, "mean_states_per_eV_per_atom_in_ranges_from_the_fermi_level": {"−1.5 to 0 eV": 0.63, "−0.3 to 0 eV": 0.15, "0 to 0.3 eV": 0.48, "0 to 1.5 eV": 0.59}, "shares_at_the_fermi_level_percent": {"Ni 3d": 30, "Ti 3d": 23, "Hf 5d": 22, "As 4p": 15, "Pd 4d": 4, "As 4s": 1, "the rest": 4}, "states_at_the_fermi_level_per_eV_per_atom_of_its_element": {"Hf 5d": 0.2, "Ti 3d": 0.41, "Ni 3d": 0.17, "Pd 4d": 0.072, "As 4s": 0.005, "As 4p": 0.065}}, "structure": {"cell": {"a": 6.321, "b": 3.78, "c": 7.342, "beta": 90.73}, "sites": [["Hf", "1a", 0, 0, 0], ["Hf", "1b", 0.4424, 0.5, 0.4997], ["Ti", "1a", 0.504, 0, 0.8653], ["Ni", "1a", 0.1227, 0, 0.6289], ["Ni", "1b", 0.3236, 0.5, 0.1245], ["Ni", "1b", 0.8347, 0.5, 0.7386], ["Pd", "1a", 0.5986, 0, 0.2473], ["As", "1a", 0.1928, 0, 0.3137], ["As", "1a", 0.7445, 0, 0.5706], ["As", "1b", 0.217, 0.5, 0.8099], ["As", "1b", 0.7095, 0.5, 0.0446]], "relaxed_in": "r²SCAN", "starting_structure": "a calculated one from the Open Quantum Materials Database"}, "ground_state": {"method": "r²SCAN", "program": "our DFT code", "energy_above_hull_meV_per_atom": 26, "magnetic_order": "none"}, "notes_on_the_results": {"notes": ["Part of Hf 5d lies far down, among the s bands, which pull its lower mark down to −8.9 eV, so that isn't given as a value.", "Within 1.5 eV of the Fermi level the density of states, per eV and atom and averaged over about 0.1 eV, is highest (0.94) at −0.65 eV. Within 1.5 eV of the Fermi level it is lowest (0.13) at −0.10 eV."]}, "run_times": {"this_property": ["Our DFT code, r²SCAN single point with density of states (11 atoms, 270 k-points, 1,683-point k-mesh for the density of states): 71 s on 16 vCPUs (AMD EPYC)."]}}